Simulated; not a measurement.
{"formula": "Fr2AgMoCl6", "space_group": "Fm-3m", "property": "relaxed structure and formation energy", "method": {"name": "r²SCAN+U+rVV10 (U = 2.7 eV on Mo)", "program": "dft", "known_error": "On oxides and halides with a U in our tests, it missed measured formation enthalpies by 0.03 eV per atom and volumes by 2% on average."}, "notes": ["A learned potential took the relaxation's first steps, and DFT finished it. No distortion of lower symmetry was looked for, except any that an order of spins or orbitals brings, so the crystal may be unstable against one.", "The values with spin–orbit coupling rest on a further run, with no atom moved and the spins started along c. All the others leave it out.", "The hull is built from a list of measured and predicted phases of these elements, in the same method. Most of those were relaxed by a learned potential and then loosely by DFT, which in a few left the potential's cell as it was.", "The energies of the metals with a U, and of O₂, F₂ and Cl₂, each have a shift that is fitted to measured formation enthalpies.", "Our list of phases has no other structure of this formula, so none was compared.", "Nearly all the compounds of Fr from which the hull is built are copies of like elements' compounds, so a missing competing phase is likelier than usual.", "Francium has no stable isotope, so this crystal is radioactive.", "Its gap is called direct or indirect in the zone of the magnetic cell, which is twice as large as the crystal's primitive cell and folds its bands.", "r²SCAN+U+rVV10 can choose the wrong magnetic order, or give one to a crystal that really has none."], "caution": "Some of these results are doubtful; see the notes after them.", "values": {"formation_energy_eV_per_atom": -1.625, "energy_above_hull_meV_per_atom": 0, "band_gap_eV": 2.73, "gap_is_direct": true, "least_direct_gap_eV": 2.73, "density_g_per_cm3": 5.11, "volume_Å3_per_atom": 28.05, "magnetic_order": "antiferromagnetic", "kind_of_order_is_decided_in_this_method": true, "net_moment_μB_per_formula_unit": 0.0, "formation_energy_with_spin_orbit_eV_per_atom": -1.623, "band_gap_with_spin_orbit_eV": 2.72, "dimensions_of_bonding": 3, "is_polar": false, "nearest_neighbours_Å": {"Mo–Cl": 2.48, "Ag–Cl": 2.71, "Fr–Cl": 3.68}, "neighbours": {"Fr": "12 Cl at 3.68 Å [FrCl₁₂ cuboctahedron]", "Ag": "6 Cl at 2.71 Å [AgCl₆ octahedron]", "Mo": "6 Cl at 2.48 Å [MoCl₆ octahedron]", "Cl": "1 Mo at 2.48 Å, 1 Ag at 2.71 Å (Mo–Cl–Ag 180°) and 4 Fr at 3.68 Å"}, "lowest_mixture_of_other_formulas": [{"formula": "Fr3Mo2Cl9", "space_group": "P6_3/mmc", "share_of_atoms": 0.7, "formation_energy_eV_per_atom": -1.795, "structure_is_by_analogy": true}, {"formula": "FrAgCl2", "space_group": "Cmcm", "share_of_atoms": 0.2, "formation_energy_eV_per_atom": -1.43, "structure_is_by_analogy": true}, {"formula": "AgCl", "space_group": "Fm-3m", "share_of_atoms": 0.1, "formation_energy_eV_per_atom": -0.617, "structure_is_from": "the Materials Project"}], "energy_above_that_mixture_meV_per_atom": -21}, "structure": {"cell": {"a": 10.392}, "sites": [["Fr", "8c", 0.25, 0.25, 0.25], ["Ag", "4a", 0, 0, 0], ["Mo", "4b", 0.5, 0.5, 0.5], ["Cl", "24e", 0.261, 0, 0]], "relaxed_in": "r²SCAN+U+rVV10 (U = 2.7 eV on Mo)", "before_relaxation": {"source": "a guess, made by putting other elements into another crystal's structure, with its cell estimated from like compounds, by learned potentials and a fit to DFT's volumes", "space_group": "Fm-3m", "cell": {"a": 10.477}, "sites": [["Fr", "8c", 0.25, 0.25, 0.25], ["Ag", "4a", 0, 0, 0], ["Mo", "4b", 0.5, 0.5, 0.5], ["Cl", "24e", 0.2646, 0, 0]]}}, "notes_on_the_results": {"notes": ["Through its 6 Cl, Ag shares corners with 6 Mo. Through its 6 Cl, Mo shares corners with 6 Ag. That count leaves out Fr.", "The formation energy is relative to bcc Fr (a calculated form, as the solid has never been made), fcc Ag, Mo's fitted energy and Cl₂'s fitted energy.", "The relaxed crystal is itself among the listed phases, one built by analogy with a form of Cs₂AgMoCl₆.", "Occupations of the d shells' natural orbitals, out of 1 for each spin, with U = 2.7 eV on Mo: Mo, majority 0.99 × 3, 0.35 × 2 and minority 0.28 × 2, 0.10 × 3.", "The gap in r²SCAN+U+rVV10 may be too narrow, but a U on Mo or W can also open a gap in a crystal that is really a metal."]}, "run_times": {"relaxation_and_ground_state": ["The learned potential PET-MAD, first guess at the structure, which DFT may not use (10 atoms): 9 s on 4 vCPUs (AMD EPYC).", "r²SCAN+U+rVV10 single point, 7 runs: from 23 s (10 atoms, 3×3×3 k-mesh, light settings) to 63 s (10 atoms, 3×3×3 k-mesh, spin-polarised) on 4 vCPUs (Intel Xeon), summing to 5.2 min.", "r²SCAN+U+rVV10 single point, 2 runs (20 atoms, spin-polarised): 14 s (32 k-points, light settings) and 61 s (108 k-points) on 16 vCPUs (Intel Xeon).", "r²SCAN+U+rVV10 relaxation (10 atoms, 3×3×3 k-mesh, spin-polarised, 4 steps): 93 s on 4 vCPUs (Intel Xeon).", "r²SCAN+U+rVV10 single point with band energies, 3 runs (20 atoms, spin-polarised): from 16 s (18 k-points, bands at 9 k-points) to 38 s (108 k-points, bands at 6 k-points) on 16 vCPUs, summing to 87 s.", "r²SCAN+U+rVV10+SOC single point with band energies (20 atoms, 18 k-points, bands at 9 k-points): 1.7 min on 16 vCPUs (AMD EPYC).", "Together these used 98 vCPU-minutes."]}}